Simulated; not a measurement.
{"formula": "KPbCrCl6", "space_group": "P312", "property": "electric field gradients and quadrupole couplings", "method": {"name": "r²SCAN+U+rVV10 (U = 1 eV on Cr)", "program": "dft", "known_error": "In our tests on 74 crystals, none a known magnet or with a U, 83 quadrupole couplings lay typically 10% from the measured ones, but small ones can be far off, and in four salts with nearly degenerate d orbitals Fe's Mössbauer splittings were mostly 1.6 to 3 times too large."}, "notes": ["The gradients are for atoms at rest. Vzz is the tensor's principal value of largest size. A coupling is the size of eQVzz/h, for the isotope's tabulated quadrupole moment Q (Stone, IAEA, INDC(NDS)-0833, 2021).", "Spin–orbit coupling is left out, which can move the gradients at and beside Pb. In our tests it moved some heavy elements' by next to nothing, and Bi's in Bi₂Se₃ by over half.", "We haven't compared a gradient at Pb with measurement, so the known error doesn't cover it.", "The gradients are those of the magnetic state, whose order, uneven filling of the orbitals or slight distortion can give a site a gradient or an asymmetry that the structure's symmetry forbids. Where it makes a site's atoms differ, the largest is given. An NQR line leaves out the hyperfine field of that order, which would split it.", "The remaining notes are on the crystal's structure and ground state.", "In our tests on five chlorides and bromides, the gap in r²SCAN with a U was up to 1.5 eV too narrow.", "r²SCAN+U+rVV10 can choose the wrong magnetic order, or give one to a crystal that really has none."], "structure": {"cell": {"a": 6.927, "c": 6.296}, "sites": [["K", "1a", 0, 0, 0], ["Pb", "1d", "1/3", "2/3", 0.5], ["Cr", "1f", "2/3", "1/3", 0.5], ["Cl", "6l", 0.3922, 0.0551, 0.7215]], "relaxed_in": "r²SCAN+U+rVV10 (U = 1 eV on Cr)", "starting_structure": "a calculated one from the Alexandria database"}, "values": {"sites": {"K": {"Vzz_1e21_V_per_m2": -0.27, "asymmetry": 0.0, "isotope": "39K", "quadrupole_coupling_size_MHz": 0.39, "highest_NQR_line_MHz": 0.195}, "Pb": {"Vzz_1e21_V_per_m2": 10.9, "asymmetry": 0.01}, "Cr": {"Vzz_1e21_V_per_m2": 0.0}, "Cl": {"Vzz_1e21_V_per_m2": 10.5, "asymmetry": 0.76, "Vzz_axis": "towards a neighbouring Cr", "isotope": "35Cl", "quadrupole_coupling_size_MHz": 20.7, "highest_NQR_line_MHz": 11.3}}}, "ground_state": {"method": "r²SCAN+U+rVV10", "program": "dft", "energy_above_hull_meV_per_atom": 58, "magnetic_order": "antiferromagnetic"}, "notes_on_the_results": {"notes": ["By Löwdin's projections, Cl's p orbital along the axis of Vzz holds 1.73 electrons, and the two across it 1.89 each on average. These counts move charge from anions to cations, so they compare only between sites with like neighbours, and to about 0.03 electron. In our tests an imbalance of under 0.2 electron followed the gradient poorly.", "At Cr, Vzz is under 0.005 in size, and is counted as zero."]}, "run_times": {"this_property": ["r²SCAN+U+rVV10 single point with electric field gradients (18 atoms, 96 k-points, spin-polarised): 76 s on 16 vCPUs (Intel Xeon).", "r²SCAN+U+rVV10 single point (18 atoms, 96 k-points, spin-polarised): 99 s on 16 vCPUs (Intel Xeon).", "Together these used 47 vCPU-minutes."]}}